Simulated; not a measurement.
{"formula": "Cu4Zr7S16", "space_group": "R3m", "property": "point defect", "of": {"defect": "V on Zr's site", "site": ["Zr", "9b", 0.1616, 0.8384, 0.3891]}, "method": {"name": "HSE06 supercell at one k-point, with the atoms held where r²SCAN left them after a search in PBEsol, and corrected for its size", "program": "VASP 6.6.1, with our DFT code for the band gap and the permittivities, and pydefect 0.10.1 for the correction", "known_error": "Twelve levels of V to Ni in five semiconductors, none an oxide or halide, lay 0.2 eV too near the valence band on average and up to 0.75."}, "notes": ["Charges from +1 to −1 were calculated, in a supercell of 81 atoms whose images lie 12.7 Å apart. There, at one mean-value k-point, away from Γ, VASP relaxed 19 defect structures with PBEsol, and then, with r²SCAN, the best at each charge that the defect held. A relaxation stops, often at its first step in the second functional, once it is predicted to gain under 4 meV more in the first or 8 meV in the second, and that gain is counted. One that runs out of steps may have up to 50 meV left. The size correction (after Kumagai and Oba) uses a static permittivity of 18 to 30 by axis, from our DFT code's perturbation theory with r²SCAN. That functional gives this crystal a direct gap of only 0.46 eV, so the permittivity is a rough one, from a coarse k-mesh that avoids the points of high symmetry. Of three sites it is on the one that is lowest at a charge of +1, by 0.15 and 0.18 eV in PBEsol. Its other charges were started only there, and on another site its levels may differ.", "VASP then ran HSE06 on four of the defect's structures and on the perfect cell, with the atoms held. Those are the states that were stable in r²SCAN or might become so, with any other spin that lay lowest in PBEsol but that neither of the two could hold, and the hybrid hasn't tested any other charge. The valence-band top is the perfect cell's highest level, moved by r²SCAN's step from its k-point to the true top, and the gap of 1.1 eV is HSE06's by our DFT code.", "Where V has a partly filled d or f shell, its levels are less sure, since its structures and spins come from semilocal functionals, and a hybrid too can misplace such a shell.", "Only the nearest neighbours are listed, so longer bonds may be left out.", "The remaining notes are on the crystal's structure and ground state.", "r²SCAN puts Cu's and Ag's filled d levels too high, so such a compound's gap is typically 0.6 to 1.1 eV too narrow, and can close."], "values": {"host_band_gap_eV": 1.09, "stable_charges": [0, -1], "transition_levels": [{"charges": "0/-1", "above_valence_band_eV": 0.36, "below_conduction_band_eV": 0.73}]}, "structure": {"cell": {"a": 7.424, "c": 35.788}, "sites": [["Cu", "3a", 0, 0, 0], ["Cu", "3a", 0, 0, 0.119], ["Cu", "3a", 0, 0, 0.2866], ["Cu", "3a", 0, 0, 0.6202], ["Zr", "3a", 0, 0, 0.8099], ["Zr", "9b", 0.1616, 0.8384, 0.3891], ["Zr", "9b", 0.1676, 0.8324, 0.8931], ["S", "3a", 0, 0, 0.1845], ["S", "3a", 0, 0, 0.4304], ["S", "3a", 0, 0, 0.6838], ["S", "3a", 0, 0, 0.9341], ["S", "9b", 0.1612, 0.8388, 0.7658], ["S", "9b", 0.1678, 0.8322, 0.2642], ["S", "9b", 0.1694, 0.8306, 0.0176], ["S", "9b", 0.1743, 0.8257, 0.5178]], "relaxed_in": "r²SCAN", "starting_structure": "a guess, made by putting other elements into another crystal's structure, and relaxing or resizing it with learned potentials"}, "ground_state": {"method": "r²SCAN", "program": "our DFT code", "energy_above_hull_meV_per_atom": 0, "magnetic_order": "none"}, "notes_on_the_results": {"notes": ["As the Fermi level rises through the gap, the defect's charge goes from 0 to −1. (0/−1) lies 0.36 eV above the valence-band top and 0.73 eV below the conduction-band bottom. No positive state was found to be stable in the gap (though the crossing (+1/0) lies only 0.23 eV inside the valence band).", "Counting from the valence-band top, the study from r²SCAN's energies, in the same gap, has (+1/0) at 0.35 eV; (0/−1) at 0.70 eV.", "At a charge of 0, with one unpaired electron and 72% of the atoms' spin on one V, it has 6 S at 2.30 to 2.58 Å, where Zr had 6 S at 2.50 to 2.65 Å. At a charge of −1, with two unpaired electrons and 90% of the atoms' spin on one V, it has 6 S at 2.38 to 2.58 Å, where Zr had 6 S at 2.50 to 2.65 Å."]}, "run_times": {"this_property": ["Our DFT code, r²SCAN single point (27 atoms, 25 k-points): 12 s on 4 vCPUs (AMD EPYC).", "Our DFT code, HSE06 single point (27 atoms, 32 k-points): 97 s on 32 vCPUs (Intel Xeon).", "Our DFT code, r²SCAN single point with band energies (27 atoms, 32 k-points, bands at 4 k-points): 12 s on 4 vCPUs (AMD EPYC).", "Our DFT code, r²SCAN DFPT permittivity and Born charges with their ground state (27 atoms, 25 k-points): 15 min on 16 vCPUs (AMD EPYC).", "Our DFT code, r²SCAN DFPT Γ-point phonons with their ground state (27 atoms, 25 k-points): 4.1 h on 16 vCPUs (Intel Xeon).", "pydefect, finite-size charge corrections, 25 runs: 2 to 4 s each on 4 vCPUs, summing to 62 s.", "Its runs, timed or not, include those on the perfect crystal, and the semilocal search for the defect's structures."]}}